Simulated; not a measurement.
{"formula": "Y6TeSe5", "space_group": "C2/m", "property": "optical response and colour of a metal", "method": {"name": "r²SCAN+rVV10", "program": "dft", "known_error": "In our tests on 21 metals, its reflectance near 633 nm missed the measured one by 4 percentage points in the median, but by 19 to 28 in copper, TiN and AuAl₂, and in an earlier test by 38 in VN."}, "notes": ["The spectrum is that of independent particles, without local fields or spin–orbit coupling. The free electrons' damping isn't calculated, but taken as 0.1 eV. The transitions between bands are smeared by 0.1 eV, and their lifetimes, which would smooth peaks and dips, are left out.", "A reflectance is a flat surface's at normal incidence, and the colour is that of its mirror reflection in daylight. They and ε are means over polarisations. The film is free-standing and has that mean ε, and the sunlight is AM1.5G. The sphere is far smaller than the wavelength, and a value for a range is a mean over photon energy. The dip is the lowest clear local minimum from 390 to 750 nm, and its place is only rough.", "The lowest plasmon is taken as the first energy at which ε₁ rises through zero with an ε₂ under 2, or under 5 if that zero is sharp. The strongest peak of energy loss can lie far higher. Over 8 eV ε₁ often grazes zero, so the plasmon can be many eV wide, and another zero could have counted. Its energy hasn't been tested against measurement."], "values": {"unscreened_plasma_energy_of_free_electrons_eV": 3.97, "least_unscreened_plasma_energy_over_polarisations_eV": 3.07, "polarisation_of_plasmon_and_onset": "in the direction in which the crystal conducts best", "lowest_plasmon_eV": 16.83, "interband_onset_eV": null, "reflectance_percent": {"450 nm": 19, "550 nm": 50, "633 nm": 67, "650 nm": 69}, "permittivity_at_633_nm": {"ε1": -5.4, "ε2": 3.8}, "dip_in_reflectance": {"wavelength_nm": 400, "reflectance_percent": 8}, "interband_ε2": {"0.5 eV": 42, "0.75 eV": 28, "1 eV": 29, "1.25 eV": 12, "1.5 eV": 6.7, "2 eV": 3.4, "3 eV": 1.7, "5 eV": 6.9}, "plasmonic_quality_−ε1/ε2_at_633_nm": 1.4, "colour_CIELAB": {"L*": 76, "a*": 4, "b*": 41, "C*": 41}, "sunlight_absorbed_by_an_opaque_piece_percent": 37, "daylight_through_a_10_nm_film_percent": 70, "width_of_hyperbolic_range_eV": 0.0, "absorption_of_a_small_sphere_in_water_um2_per_um3": {"400 to 700 nm": 46, "700 to 1350 nm": 6.3}, "mean_interband_ε2_from_800_to_2500_nm": 22}, "structure": {"cell": {"a": 7.129, "b": 12.326, "c": 7.12, "beta": 109.57}, "sites": [["Y", "4i", 0.2608, 0, 0.7371], ["Y", "8j", 0.2361, 0.3264, 0.7287], ["Te", "2a", 0, 0, 0], ["Se", "2d", 0, 0.5, 0.5], ["Se", "4g", 0, 0.3316, 0], ["Se", "4h", 0, 0.1591, 0.5]], "relaxed_in": "r²SCAN+rVV10", "starting_structure": "a calculated one from the Alexandria database"}, "ground_state": {"method": "r²SCAN+rVV10", "program": "dft", "energy_above_hull_meV_per_atom": 28, "magnetic_order": "none"}, "notes_on_the_results": {"notes": ["The free electrons' plasma energy is 3.97 eV (4.4 along a, 4.3 along b and 3.1 perpendicular to the ab plane). The plasmon is given for light polarised in the direction in which the crystal conducts best. That polarisation's ε₁ first rises through zero at 2.65 eV, but with an ε₂ of 2.2 that is too damped to count as a plasmon. With such a loss a zero counts only if its width is under a fifth of its energy, and this one's width is 1.06 eV. The lowest zero that is sharp, or has little loss, is the plasmon at 16.83 eV.", "Up to 8 eV, the mean ε₂ of the transitions between bands has a local peak of 8.0 at 6.4 eV. For light polarised in the direction in which the crystal conducts best, the ε₂ of the transitions between bands is already over 1 at 0.3 eV, the lowest energy that is looked at, so no onset is given. A clear window, in which it stays under 1 just above the plasmon, is looked for only where the plasmon lies under 5 eV.", "At 633 nm, depending on the polarisation, the reflectance runs from 65 to 68%, a contrast of 3 points.", "Between 0.5 and 5 eV, a small sphere of it in water absorbs with its most prominent peak at 2.17 eV, where its cross-section for each volume is 75 μm² per μm³ and ε is −3.0 + 2.6i for the polarisation that absorbs most. The sphere's plasmon needs ε₁ near −3.5 and a small ε₂.", "From 0.58 eV to 0.90 eV, ε₁ is negative for one polarisation and positive for another, and that is the widest of several such stretches. But to count as hyperbolic it has to be larger in size than ε₂ in both, and no such range is 0.05 eV wide. Within that stretch it comes nearest at 0.68 eV, where ε is −70 + 28i along b and 23 + 30i perpendicular to the ab plane."]}, "run_times": {"this_property": ["r²SCAN+rVV10 single point with independent-particle optics (12 atoms, 6×6×6 k-mesh, 195 bands, k·p interpolation between the k-points): 93 s on 16 vCPUs (AMD EPYC)."]}}